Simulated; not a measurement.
{"formula": "GeSe", "space_group": "Pnma", "property": "quasiparticle band gap", "method": {"name": "G₀W₀ from r²SCAN, without phonons or spin–orbit coupling, but for the values that name the coupling", "program": "dft", "known_error": "In our tests on 44 semiconductors without heavy atoms, none an oxide, G₀W₀ from r²SCAN missed the measured band gap by 0.15 eV on average, and was more often too wide."}, "notes": ["For the gap with spin–orbit coupling, each band edge is moved as the coupling moves it in r²SCAN.", "The DFT code gives the quasiparticle levels, and our own scripts extrapolate them in plane waves and k-points and interpolate them onto a denser mesh of k-points.", "The remaining notes are on the crystal's structure and ground state.", "A real form can lie above another if it is made at high pressure or temperature. DFT can also misrank two forms, as r²SCAN puts rutile above anatase, and hcp Co above bcc."], "caution": "Some of these results are doubtful; see the notes after them.", "structure": {"cell": {"a": 10.957, "b": 3.798, "c": 4.547}, "sites": [["Ge", "4c", 0.1242, 0.25, 0.1164], ["Se", "4c", 0.3518, 0.25, 0.9896]], "relaxed_in": "r²SCAN+rVV10", "starting_structure": "a measured one from the Crystallography Open Database"}, "values": {"band_gap_eV": 1.53, "gap_type": "direct, or nearly so", "valence_top_at": "Γ", "conduction_bottom_at": "Γ", "least_direct_gap_eV": 1.53, "numerical_error_eV": 0.06, "quasiparticle_weight_at_valence_top": 0.77, "quasiparticle_weight_at_conduction_bottom": 0.78, "gap_between_the_same_states_in_r²SCAN_eV": 1.05, "gap_between_the_same_states_with_bare_exchange_eV": 5.7, "band_gap_with_spin_orbit_eV": 1.51, "least_direct_gap_with_spin_orbit_eV": 1.51}, "measured": ["The measured band gap is about 1.13 eV, an indirect gap, at room temperature, from a Tauc plot of absorption, on a single crystal, taken here to be of the form with space group Pnma (Lin et al., 2026).", "A measured gap includes the effects of vibrations and of spin–orbit coupling, which usually narrow it, and an optical one is lower again by the exciton's binding. Where the gap is indirect, a value that isn't said to be direct or indirect may be the lowest direct gap.", "Measured: band gap 1.14 eV (orthorhombic, single crystal).", "Measured: band gap 1.2 eV (optical).", "Measured: smallest direct gap 1.21 eV (orthorhombic layered, 300 K, photoreflectance).", "Measured: smallest direct gap 1.15 eV (single crystal, room-temperature absorption)."], "ground_state": {"method": "r²SCAN+rVV10", "program": "dft", "energy_above_hull_meV_per_atom": 29, "band_gap_eV": 1.03, "magnetic_order": "none"}, "notes_on_the_results": {"notes": ["G₀W₀ starts from r²SCAN without rVV10, whose gap on this structure is 1.05 eV.", "Other k-points, in another valley or along a flat band, lie so near an edge in energy that whether the gap is direct is too close to tell.", "On 96 k-points, with the screening and the empty bands cut off at 100 eV, G₀W₀'s gap is an unconverged 1.34 eV. Extrapolating the mesh, from 36 and 96 points, changes that by +0.01 eV. Extrapolating the basis, by runs with harder PAW files and cutoffs of up to 260 eV on a coarser mesh, and by a remainder that is fitted to higher cutoffs in small cells, changes it by +0.19 eV. The numerical error is about ±0.06 eV, mostly from the basis.", "The remaining notes are on the crystal's structure and ground state.", "The crystal lies 29 meV per atom above another structure of this formula, one from Alexandria in space group R-3m."]}, "run_times": {"this_property": ["G₀W₀@r²SCAN quasiparticle energies with their ground state, 4 runs (8 atoms): from 55 s (4 k-points, 490 bands, 100 eV screening cutoff) to 25 min (36 k-points, 490 bands, 100 eV screening cutoff) on 4 vCPUs (Intel Xeon), summing to 33 min.", "G₀W₀@r²SCAN quasiparticle energies with their ground state, 2 runs (8 atoms): 12 min (4 k-points, 1,861 bands, 260 eV screening cutoff) and 28 min (96 k-points, 490 bands, 100 eV screening cutoff) on 16 vCPUs (AMD EPYC).", "r²SCAN+rVV10 single point with band energies (8 atoms, 60 k-points, bands at 28 k-points): 22 s on 4 vCPUs (Intel Xeon).", "r²SCAN single point, 2 runs (8 atoms): 7 s (60 k-points) and 16 s (210 k-points) on 4 vCPUs (Intel Xeon).", "r²SCAN single point with band energies, 2 runs (8 atoms, 60 k-points): 18 s (bands at 11 k-points) and 35 s (bands at 84 k-points) on 4 vCPUs (Intel Xeon).", "r²SCAN+SOC single point with band energies (8 atoms, 60 k-points, with a search for the band edges): 1.8 min on 16 vCPUs (AMD EPYC).", "Together these used 13 vCPU-hours."]}}